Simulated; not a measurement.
{"formula": "Mg2AuSn", "space_group": "P4/mmm", "property": "Bader charges", "method": {"name": "r²SCAN, with Bader's analysis of the density", "program": "our DFT code", "known_error": "In our tests on over 100 crystals, our DFT code's and VASP's mean charges of an element differed by 0.01 e in the median, and by about 0.3 e at most, in perchlorates, where our DFT code's match a calculation with all the electrons."}, "notes": ["A Bader charge is not an oxidation state: in a salt it's usually smaller, and in an alloy it also counts how the atoms share the space.", "Our own script averages the atoms' charges, and gives any maximum of the density on a bond between two like atoms of a non-metal or metalloid to those atoms.", "Electrons between the atoms, as in an electride, count as an atom's unless the density has a maximum there.", "The values leave out spin–orbit coupling."], "structure": {"cell": {"a": 3.274, "c": 7.695}, "sites": [["Mg", "2g", 0, 0, 0.2077], ["Au", "1c", 0.5, 0.5, 0], ["Sn", "1d", 0.5, 0.5, 0.5]], "relaxed_in": "r²SCAN", "starting_structure": "a calculated one from the Alexandria database"}, "values": {"mean_charges_e": {"Mg": 1.57, "Au": -2.03, "Sn": -1.11}, "mean_basin_volumes_Å3": {"Mg": 6.6, "Au": 33.1, "Sn": 36.2}}, "ground_state": {"method": "r²SCAN", "program": "our DFT code", "energy_above_hull_meV_per_atom": 86, "magnetic_order": "none"}, "run_times": {"this_property": ["Our DFT code, r²SCAN single point with Bader charges (4 atoms, 2,400 k-points): 16 s on 4 vCPUs (AMD EPYC)."]}}